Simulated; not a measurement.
{"formula": "K2V3O8", "space_group": "P4bm", "property": "piezoelectric response", "method": {"name": "r²SCAN+U (U = 1 eV on V), from the Berry phases and stresses of strained cells, the Born charges and the vibrations at Γ, at 0 K, with those charges from Berry phases, and with the electronic permittivity in HSE06, in its magnetic order", "program": "dft", "known_error": "In our tests of r²SCAN on three crystals like wurtzite, d₃₃ was 2 to 20% from the measured one, and a soft crystal's coefficients, or those whose electrons' and atoms' parts largely cancel, can be much further off; none of those tests was on a magnet."}, "notes": ["Perturbation theory here doesn't take r²SCAN with spin, so the electronic permittivity, on which k² and g rest in part, is HSE06's. In our tests HSE06's electronic permittivity was 5% below the measured one in MnO, and 7 to 25% below PBEsol+U's in four oxides.", "The coefficients are the independent ones of one domain, in Voigt's notation, with x along a and y in the plane of a and b. e is for a held strain, and d for a free crystal. Both change sign in the inverted crystal.", "The remaining notes are on the crystal's structure and ground state.", "r²SCAN+U can choose the wrong magnetic order, or give one to a crystal that really has none.", "A U can give moments to a compound with one d electron that really has none, as it does the metal SrVO₃, and VO₂, whose ions really pair."], "caution": "Some of these results are doubtful; see the notes after them.", "structure": {"cell": {"a": 8.872, "c": 5.282}, "sites": [["K", "4c", 0.1691, 0.6691, 0], ["V", "2a", 0, 0, 0.461], ["V", "4c", 0.3659, 0.8659, 0.4685], ["O", "2a", 0, 0, 0.7639], ["O", "2b", 0.5, 0, 0.3465], ["O", "4c", 0.3693, 0.8693, 0.7777], ["O", "8d", 0.0866, 0.1921, 0.3533]], "relaxed_in": "r²SCAN+U (U = 1 eV on V)", "starting_structure": "a calculated one from the Materials Project"}, "values": {"largest_longitudinal_e_C_per_m2": 0.63, "largest_longitudinal_d_pC_per_N": null, "largest_shear_d_pC_per_N": null, "size_of_hydrostatic_d_pC_per_N": 11.7, "largest_longitudinal_g_mV_m_per_N": 322, "largest_thickness_coupling_k2_percent": 10.7, "largest_shear_thickness_coupling_k2_percent": null, "largest_clamped_film_e31f_C_per_m2": null, "largest_harvesting_figure_GPa": null, "e_C_per_m2": {"e15": 0.63, "e31": 0.13, "e33": 0.37}, "d_pC_per_N": null, "elastic_constants_GPa": {"C11": 122, "C12": 60.6, "C13": 21.5, "C33": 30.8, "C44": 9.2, "C66": 41.9}}, "ground_state": {"method": "r²SCAN+U", "program": "dft", "energy_above_hull_meV_per_atom": 0, "magnetic_order": "ferromagnetic", "kind_of_order_is_decided_in_this_method": false}, "notes_on_the_results": {"notes": ["Strain coefficients, for a free crystal, as calculated but too unsure to count: d₁₅ = 68.8, d₃₁ = −0.8 and d₃₃ = 13.3 pC/N.", "The longitudinal e is largest in size along any direction 48° from c, at +0.63 C/m². Of that, +0.31 comes from the electrons with the atoms held, and +0.32 from the atoms' shifts, to which the vibration at 42 cm⁻¹ (65% K, 25% O and 10% V, by kinetic energy) gives +0.34.", "A plate's most nearly longitudinal thickness vibration has a coupling k² of up to 10.7%, with the plate's normal along (x, y, z) = (0.35, 0.00, 0.94). Along it, the static permittivity with the cell held is 5.9, and the stiffness against stretching is 34 GPa. A shear thickness vibration's k² is too unsure to count as a result, since a small error in the forces would change it by more than a quarter.", "A clamped film's transverse coefficient e₃₁,f is too unsure to count as a result, since a small error in the forces would change it by more than a quarter.", "The strain coefficients d are too unsure to count one by one, since together they would change by more than a quarter with C₁₁, C₂₂, … C₆₆ each 1 GPa stiffer and the vibrations stiffer by their likely error. Most of that change comes from the vibrations, the lowest of which is at 42 cm⁻¹. So stiffened, the largest longitudinal d would be 19.3 pC/N and the largest shear coefficient would be 42.8 pC/N. A plate's largest voltage coefficient g is less sensitive, and is 322 mV m/N in size, with the field along any direction 34° from c. The hydrostatic coefficient, which is the polarisation that an equal pressure on all sides gives, is less sensitive, and is 11.7 pC/N in size. For a field along the polar axis, in whichever sense gives the larger result, the least of the three principal strain coefficients is −0.8 pC/N. That is no further from zero than its error of 0.8 pC/N, so its sign isn't settled.", "Those oversensitive figures came out as follows: the shear k² 31.9%, e₃₁,f 0.57 C/m², e₃₁,f²/ε 4.1 GPa, the largest longitudinal d 29.2 pC/N and the largest shear coefficient 68.8 pC/N.", "For comparison, the crystal was relaxed again and calculated wholly in PBEsol, with a U of 2.4 eV on V. Its volume there is 0.3% larger. Its gap on the k-mesh is then 1.59 eV. That gives a largest longitudinal e of 0.79 C/m² and d of 78.7 pC/N, though a small error in the forces would change that d by more than a quarter. That relaxation, and any run in PBEsol with phonons or Berry phases, count in this record's times, but not in its values.", "The remaining notes are on the crystal's structure and ground state.", "The magnetic order is undecided, since the lowest states are too close to rank with confidence."]}, "run_times": {"this_property": ["r²SCAN+U finite-difference Γ-point phonons with their ground state (26 atoms, 45 k-points, spin-polarised): 5.9 min on 16 vCPUs (AMD EPYC).", "r²SCAN+U single point with Berry-phase polarisation, 12 runs (26 atoms, 96 k-points, spin-polarised): 56 s to 5.3 min each on 4 vCPUs, summing to 35 min.", "r²SCAN+U single point with Berry-phase polarisation, 6 runs (26 atoms, 96 k-points, spin-polarised): 4 to 5 s each on one H100 GPU, summing to 29 s.", "r²SCAN+U single point with Berry-phase polarisation, 15 runs (26 atoms, spin-polarised): from 24 s (96 k-points) to 1.7 min (112 k-points) on 16 vCPUs, summing to 11 min.", "HSE06 single point (26 atoms, 12 k-points, spin-polarised): 3.0 min on 16 vCPUs (AMD EPYC).", "HSE06 DFPT permittivity and Born charges with their ground state (26 atoms, 12 k-points, further k-points of its own for the field's response, spin-polarised): 4.4 min on 32 vCPUs (AMD EPYC).", "PBEsol+U single point, 3 runs (26 atoms, spin-polarised): from 21 s (24 k-points) to 48 s (90 k-points) on 4 vCPUs (Intel Xeon), summing to 92 s.", "PBEsol+U search for the lowest filling of the orbitals (26 atoms, 8 k-points, spin-polarised, light settings): 18 s on 4 vCPUs (Intel Xeon 6975P-C).", "PBEsol+U relaxation (26 atoms, 24 k-points, spin-polarised, 6 steps): 94 s on 4 vCPUs (Intel Xeon Platinum 8259CL).", "PBEsol+U single point with band energies (26 atoms, 90 k-points, bands at 27 k-points, spin-polarised): 22 s on 16 vCPUs (AMD EPYC).", "PBEsol+U single point with band energies (26 atoms, 90 k-points, bands at 19 k-points, spin-polarised): 74 s on 4 vCPUs (Intel Xeon 6975P-C).", "PBEsol+U DFPT Γ-point phonons, permittivity and Born charges with their ground state (26 atoms, 45 k-points, further k-points of its own for the field's response, spin-polarised): 7.5 min on 4 vCPUs (AMD EPYC 9R45).", "PBEsol+U DFPT Γ-point phonons with their ground state (26 atoms, 144 k-points, spin-polarised): 6.7 min on 16 vCPUs (AMD EPYC).", "PBEsol+U single point with Berry-phase polarisation, 5 runs (26 atoms, 112 k-points, spin-polarised): 20 to 30 s each on 16 vCPUs, summing to 2.1 min.", "Together these used 13 vCPU-hours and 29 s of an H100."]}}